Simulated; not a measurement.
{"title": "SnH₂* → Sn* + H₂(g), bridging the two atoms of one dimer (Ge and Ge) on otherwise H-covered Si(001)-2×1, with its top layer of Ge", "sort": "elimination from an adsorbed fragment", "process": "epitaxy on Si from the vapour, or its doping, pretreatment or contamination", "equation": "SnH₂* → Sn* + H₂(g)", "surface": "H-covered Si(001)-2×1, with its top layer of Ge: rows of dimers, eight to a cell. Each dangling bond bears H, except at the reacting site. The site is the two atoms of one dimer (Ge and Ge), which the group bridges. In the equation, * marks a group on the surface.", "series": [{"series": "elimination from an adsorbed fragment, as the reaction changes (crystal: Si; face: (001)-2×1; cover of the other sites: H; top layers: with its top layer of Ge; bridging the two atoms of one dimer (Ge and Ge))", "what_changes": "the reaction", "here": "SnH₂* → Sn* + H₂(g)"}, {"series": "elimination from an adsorbed fragment, as the top layers change (reaction: SnH₂* → Sn* + H₂(g); crystal: Si; face: (001)-2×1; cover of the other sites: H; site: the two atoms of one dimer, bridged)", "what_changes": "the top layers", "here": "with its top layer of Ge, bridging the two atoms of one dimer (Ge and Ge)"}, {"series": "elimination from an adsorbed fragment, as the cover of the other sites changes (reaction: SnH₂* → Sn* + H₂(g); crystal: Si; face: (001)-2×1; top layers: with its top layer of Ge; bridging the two atoms of one dimer (Ge and Ge))", "what_changes": "the cover of the other sites", "here": "H"}, {"series": "elimination from an adsorbed fragment, as the site changes (reaction: SnH₂* → Sn* + H₂(g); crystal: Si; face: (001)-2×1; cover of the other sites: H; top layers: with its top layer of Ge)", "what_changes": "the site", "here": "bridging the two atoms of one dimer (Ge and Ge)"}], "method": {"slab": "The slab has 7 atomic layers, and was built at the bulk's r²SCAN+rVV10 lattice constants. Its lowest two layers are held, as is the underside's ending of H. The top's reconstruction and cover were chosen, and weren't tested against others. For this record DFT relaxed all but the 64 held atoms of the slab's 161 (SnGe₁₆Si₉₆H₄₈), in a periodic cell of 15.37 by 15.37 Å at 90° (2.36 nm²) that is 25 Å high. Any DFT that went into making the slab beforehand, as for its lattice constants, was done in our DFT code, another plane-wave PAW code.", "dft": "Plane-wave PAW DFT in VASP 6.6.1, with a cutoff of 500 eV, the single k-point (0.25, 0.25), Gaussian smearing of 0.02 eV and a dipole correction. Each gas is one molecule in a box, at the same cutoff. The PAW datasets are VASP's Ge_d, H_GW, Si and Sn_d, whose projectors are applied in real space on slabs. Structures were converged on r²SCAN+rVV10's own forces, to 0.03 eV/Å unless a doubt says otherwise, by our optimiser, in which a learned potential only chooses the next point. Each energy is then a single point from a fresh start, with its total moment held at a whole number. Where a closed shell on a slab had orbitals that polarise easily, or a narrow gap, a start with opposed moments was tried too, and a triplet if that won, if the gap was narrow or, in r²SCAN+rVV10, if one atom had filled and empty levels close together. A molecule with a small gap was tried at other total moments. Other methods began from r²SCAN+rVV10's moments, and on a slab kept an open shell's total. The lowest state is given, and that search can miss a lower one. The values in HSE06-D3(BJ), rev-vdW-DF2 and RPBE are such single points on r²SCAN+rVV10's structures, and not those methods' own minima or saddles. RPBE has no dispersion term, so can put a state that dispersion binds, as it does a large adsorbed molecule, far too high. Short launches in RPBE start each run, seed its spins, and print the charges of r²SCAN+rVV10's orbitals, which they then hold still. Their energies and forces, of which VASP can warn, aren't used.", "search": "Paths were searched with the potential PET-MAD (PET-MAD-S 1.6, learned from r²SCAN without spin), with D3(BJ) added. From 2 choices of reacting atoms it relaxed 309 poses with the bonds half made, tried to climb from 33 of them to saddles, and drove the bonds from 78 other starts, and found 3 paths, repeats included. 2 of the lowest paths were then tried in DFT. A path, or another reaction altogether, may exist.", "zero_point_terms": "They are harmonic, from the vibrations of 5 atoms at and around the reacting bonds, with all the others held. Each is for r²SCAN+rVV10's own states, and needn't suit a method whose value is between others. DFT's are from central differences of 0.03 Å, which soften the turning of an X–H, so that a free H₂'s or HF's reads up to about 200i cm⁻¹. "}, "known_errors": ["This sort of step hasn't been checked against measurements. Where 17 of our saddles' energies from the gas were set against experiments, mostly for small molecules on silicon and metals, r²SCAN+rVV10 was off by 0.38 eV on average (70% of their mean size), and too low in 16. On the same structures the error was 0.30 eV (55%) in rev-vdW-DF2, 0.28 eV (51%) in RPBE. These checks, and any counts of repeated searches, are from calculations in our DFT code, another code. On our DFT code's structures for 81 cases, VASP's barriers and energies differed from that code's by a mean 0.016 eV in r²SCAN+rVV10 (1.4% of their mean size), by 0.009 eV or less in HSE06-D3(BJ) and RPBE (under 1%), and by 0.031 eV in rev-vdW-DF2 (3%). In the 38 quickest of 64 cases that were repeated whole, r²SCAN+rVV10's values differed by a median 0.013 eV (1%). But three of those searches ended with another path or site, and had values up to fourfold, or 1.5 eV, apart.", "In 94 random steps of this kind, a second search with two to four times the tries found a path more than 0.1 eV lower, or one with no barrier, in 6, where barriers averaged 1.0 eV. Six slower ones hadn't ended, and neither search can find a mechanism that wasn't among its routes.", "In our DFT code, a finer k-mesh moved barriers and reaction energies by under 0.01 eV on average (under 1%), and by 0.17 eV at most.", "Energies are electronic ones, extrapolated to no smearing, with no zero-point, thermal or entropy terms and no spin–orbit coupling. They hold for this slab and coverage, and the slab's size wasn't varied for this case."], "reacting_bonds": {"where_the_product's_search_began": "the group's H leaves with one of its own H atoms", "bonds_to_form": ["H161–H160"], "bonds_to_break": ["Sn159–H161", "Sn159–H160"]}, "outcome": "No path for this step was found, so the barrier is unknown. One search ended thus: “It reacted in another way first.” The product is the lowest that a separate search with the potential found, relaxed by DFT.", "values": [{"quantity": "barrier", "definition": "No path was found.", "eV": null}, {"quantity": "reaction energy", "definition": "The energy of the products apart less that of the surface before the step. It's negative where the step releases energy.", "eV": {"r²SCAN+rVV10": 0.17, "HSE06-D3(BJ)": 0.19, "rev-vdW-DF2": -0.11, "RPBE": -0.2}, "agreement": "The slab's 3 methods with dispersion disagree on the sign, and span 0.30 eV, or 176% of r²SCAN+rVV10's value. RPBE, without dispersion, has the opposite sign to r²SCAN+rVV10.", "zero_point_term_to_add_eV": {"r²SCAN+rVV10": -0.08}}], "notes": ["HSE06-D3(BJ)'s exact exchange is on VASP's coarser grid (PRECFOCK = Fast). "], "states": {"about": "All of these are r²SCAN+rVV10's, unless a key names another method. An atom's number is its place in the cell, and a bonded neighbour is any atom within about 1.3 times the sum of the covalent radii, which at a saddle can be a mere contact. Energies count from the surface before the step, with any arriving gas far away. Stiff vibrations are the harmonic ones above 1300 cm⁻¹, of the atoms around the reacting bonds alone. A slab's gap and edges are those of the whole thin slab at its k-points, surface states and underside included, so they aren't the material's own. Those points omit Γ, so they can overstate even the slab's gap, and serve only to compare states. Where a molecule has no bound empty level, its LUMO is a state of its box. The dipole is the whole cell's, and is positive where its positive end is on top. Bader's charges are left out where their basins were doubtful, and on a slab with covalent bonds between like atoms, where their signs can mislead. Hirshfeld's are on another scale, and are usually several times smaller. ", "in_order": [{"state": "the surface before the step", "is": "a minimum", "energy_eV": 0.0, "lengths_Å": {"H161–H160": 2.84, "Sn159–H161": 1.71, "Sn159–H160": 1.71}, "stiff_vibrations_per_cm": [1871, 1901], "bonded_neighbours_Å": {"Sn159": "H161 1.71, H160 1.71, Ge11 2.60, Ge12 2.61", "H160": "Sn159 1.71", "H161": "Sn159 1.71"}, "hirshfeld_charges_e": {"Sn159": 0.27, "H160": -0.07, "H161": -0.07}, "gap_eV": {"r²SCAN+rVV10": 1.88, "HSE06-D3(BJ)": 2.27}, "band_edges_from_the_vacuum_eV": {"r²SCAN+rVV10": {"highest_filled": -5.07, "lowest_empty": -3.19}, "HSE06-D3(BJ)": {"highest_filled": -5.25, "lowest_empty": -2.98}}, "dipole_e_Å": 0.37}, {"state": "the surface after the step", "is": "a minimum", "bonded_neighbours_Å": {"Sn159": "Ge11 2.62, Ge12 2.62"}, "hirshfeld_charges_e": {"Sn159": 0.23}, "gap_eV": {"r²SCAN+rVV10": 0.98, "HSE06-D3(BJ)": 1.3}, "band_edges_from_the_vacuum_eV": {"r²SCAN+rVV10": {"highest_filled": -4.77, "lowest_empty": -3.79}, "HSE06-D3(BJ)": {"highest_filled": -4.9, "lowest_empty": -3.6}}, "dipole_e_Å": 0.42}, {"state": "the leaving gas", "is": "a molecule of H₂", "lengths_Å": {"H161–H160": 0.74}, "stiff_vibrations_per_cm": [4378], "bonded_neighbours_Å": {"H160": "H161 0.74", "H161": "H160 0.74"}, "hirshfeld_charges_e": {"H160": 0.0, "H161": 0.0}, "homo_lumo_gap_eV": {"r²SCAN+rVV10": 10.86, "HSE06-D3(BJ)": 11.46}}]}, "structures": {"about": "Positions in Å of the reacting groups and the atoms that hold them, with the vacuum along +z. The slab is periodic in its plane, so two bonded atoms may be printed a cell apart. The minima and saddles are r²SCAN+rVV10's.", "the surface before the step": "Ge11 8.31 7.69 14.96; Ge12 10.91 7.69 14.98; Sn159 9.58 7.68 17.23; H160 9.59 9.10 18.19; H161 9.59 6.26 18.18", "the surface after the step": "Ge11 8.22 7.67 15.10; Ge12 11.00 7.67 15.10; Sn159 9.61 8.71 17.06"}, "run_times": ["relaxations with the learned potential PET-MAD and D3(BJ) (161 atoms): 48 s on 8 vCPUs (AMD EPYC).", "search for the step's paths with the learned potential PET-MAD and D3(BJ), 2 runs (161 atoms): 7,388 to 18,688 s each on 16 vCPUs (AMD EPYC).", "r²SCAN+rVV10 relaxation in VASP, with the learned potential PET-MAD choosing the steps, 2 runs (159 to 161 atoms): 2,059 to 2,692 s each on 32 vCPUs (AMD EPYC).", "r²SCAN+rVV10 single point in VASP, after a rough start in RPBE, 3 runs (159 to 161 atoms): 811 to 2,680 s each on 32 vCPUs (AMD EPYC).", "r²SCAN+rVV10 search for saddles and their ends in VASP, with the learned potential PET-MAD choosing the steps, 2 runs (161 atoms): 8,499 to 15,358 s each on 32 vCPUs (AMD EPYC, Intel Xeon).", "search for the lowest product with the learned potential PET-MAD and D3(BJ) (161 atoms): 150 s on 16 vCPUs (AMD EPYC).", "r²SCAN+rVV10 relaxation of a molecule in VASP, with the learned potential PET-MAD choosing the steps (2 atoms): 62 s on 8 vCPUs (AMD EPYC).", "r²SCAN+rVV10 single point of a molecule in VASP, after a rough start in RPBE (2 atoms): 96 s on 8 vCPUs (AMD EPYC).", "rev-vdW-DF2 single point of a molecule in VASP, after a rough start in RPBE (2 atoms): 39 s on 8 vCPUs (AMD EPYC).", "RPBE single point of a molecule in VASP, after a rough start in RPBE (2 atoms): 15 s on 8 vCPUs (Intel Xeon).", "HSE06-D3(BJ) single point of a molecule in VASP, after a rough start in RPBE (2 atoms): 29 s on 8 vCPUs (AMD EPYC).", "rev-vdW-DF2 single point in VASP, after a rough start in RPBE, 2 runs (159 to 161 atoms): 806 to 1,683 s each on 16 vCPUs (Intel Xeon).", "RPBE single point in VASP, after a rough start in RPBE, 2 runs (159 to 161 atoms): 431 to 791 s each on 16 vCPUs (AMD EPYC).", "HSE06-D3(BJ) single point in VASP, after a rough start in RPBE, 2 runs (159 to 161 atoms): 1,530 to 6,304 s each on 32 vCPUs (AMD EPYC, Intel Xeon).", "r²SCAN+rVV10 force constants by finite differences in VASP, 2 runs (159 to 161 atoms): 3,471 to 8,951 s each on 32 vCPUs (AMD EPYC, Intel Xeon).", "r²SCAN+rVV10 force constants by finite differences in VASP (2 atoms): 249 s on 8 vCPUs (AMD EPYC)."]}